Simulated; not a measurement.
{"property": "capture of carriers at a defect's level", "host": "3C-SiC", "formula": "SiC", "space_group": "F-43m", "defect": "Cl on a site of C", "symbol": "Cl_C", "level": "(+3/+2)", "series": ["Capture at the levels of Cl_C in 3C-SiC", "Capture at the (+3/+2) level of Cl_C in 3C-SiC, alone and with a neighbouring defect", "Capture at the (+3/+2) level of defects on a site of C in 3C-SiC", "Capture at the (+3/+2) level of Cl on a group-IV site, in several hosts"], "method": "Every value is calculated by DFT, and not measured, in our plane-wave PAW DFT code. Each is under its method's name: the screened hybrid HSE06; DD-r²SCAN, which is r²SCAN with a share of 1/ε∞ = 0.153 of unscreened exact exchange; the middle-range hybrid HISS; or plain r²SCAN, whose gap is too narrow. The cell has 216 sites, on r²SCAN's lattice, with a shifted 2×2×2 k-mesh and smooth cutoffs centred on 390 eV (HSE06, DD-r²SCAN, HISS and r²SCAN). Each charge's start came from a search of many sites, shapes and spins in r²SCAN and HSE06, on an earlier build. HSE06 relaxed those starts. To find two states that a downhill path joins, one charge's structure is then given the other charge and relaxed. Each method relaxed both states at those spins, and followed each along the line through the minima, with closed shells kept unpolarised. Lower electronic states were searched for at both minima's structures, and not at the other points. The points take a looser SCF tolerance than the default, which moved a test's energy by under 0.2 meV. Where the carrier leaves its orbital on the defect, the difference of the two curves is extended as a straight line. Levels have Kumagai and Oba's correction (Phys. Rev. B 89, 195205), and count from that method's own band edges. The ions beyond the cell are added, as a second vibration that a point charge displaces, to the relaxation energies, Huang–Rhys factors, light, barriers and cross-sections. Cross-sections follow Alkauskas, Yan and Van de Walle (Phys. Rev. B 90, 075202), on each method's anharmonic curves. All take HSE06's electron–phonon coupling with the bands within 26 meV of the edge, uncorrected for the cell's charge, and a point charge's Sommerfeld factor at HSE06's harmonic mean mass. That analysis is by our own code. There is no spin–orbit coupling, dispersion term, vibrational entropy or narrowing of the gap by vibrations.", "lab_check": {"result": "This kind missed most of the marks that were set before it was compared with measurements. Only its levels passed. The figures are HSE06's, mostly for Si, Ge and GaN, and no gate oxide or silicon nitride was checked.", "levels": "Passed in HSE06 and DD-r²SCAN, and missed in the other two. 55 of 57 were found, and missed by 0.13 eV on average (10% of the gap), and by up to 0.67. DD-r²SCAN's missed by 0.13, HISS's by 0.18 and r²SCAN's by 0.28. Differences within a host missed by 0.14 eV, which is 90% of their mean size, though those over 0.2 eV had the right sign in 93% of pairs. The only three in oxides (Ga₂O₃ and ZnO) were all about 0.4 eV too shallow (34 to 71% of their depth). HSE06's gaps of GaN and AlN are 8% too narrow, and the other hybrids' 5 to 16% too wide. Oxides' gaps may be further off.", "relaxation_energies": "Missed. 20 were too large by 0.17 eV on average (53% of the measured mean), as an offset and not a factor, and the other hybrids' were larger still. In GaN about 0.07 eV of that comes from how the measured ones are defined. Changes within a host were good to 28%, and those over 0.1 eV had the right sign in 96% of pairs. Ten phonon energies were 37% too low, largely as they leave out the ions beyond the cell.", "light": "Missed. All 16 energies were too low, by 0.45 eV on average (17%; DD-r²SCAN's missed by 12% and HISS's by 11%) and by up to 1.3 in ZnO, though changes over 0.2 eV within a host all had the right sign. Ten widths in GaN were within 11% on average, but their order was unreliable.", "cross_sections": "Missed badly. 30 of 44 got a value. The 16 that release under three times their relaxation energy were off by a median factor of 10, and by up to 10⁵. The other 14 were off by a median factor of about 6,000, and by up to 10¹⁰ or more, nearly all too low, as were all 7 at attractive centres.", "barriers": "Missed. The cross-sections' own had a value for only 11, which missed by 0.02 eV on average, or as much as their size. Of the 16 classical barriers on the curves, 8 were under 0.1 eV, and the rest were 0.12 to 2.3 eV. So a high barrier or a small cross-section here doesn't show that the real capture is slow."}, "known_error": "A random sample, of 69 levels of 25 defects, was repeated in HSE06 in a cell about twice as large, at one k-point. In gaps over 2 eV the levels moved by 0.3% of the gap on average, the relaxation energies by 1.5% of their mean and the barriers by 5% of theirs. In narrower gaps those were 1.3%, 7% and 27%, the last mostly in a few cases. Cross-sections typically moved under twofold, but at worst by over 10⁵ (in Ge). By the later, fuller set of those repeats, about one in nine distances between the minima, and one in seven Huang–Rhys factors, moved by 10% or more. Searching 26 crossings in all coordinates changed their barriers by about 20% of their mean, and lowered 5 by over 0.1 eV. In a small cell, VASP's HSE06 repeated 172 sums of the two relaxation energies to 0.3% of their mean in the wider gaps, and to 0.5% in the narrower. In one more it ended in another electronic state, and was 55% higher. A barrier that rests on an extended curve is rough. Searching 61 defects again, with three times the random moves, found a lower state at 7 of their 183 stable charges (4%).", "definitions": "Q is the mass-weighted distance along the straight line from the higher charge's minimum (x = 0) to the lower's (x = 1). A charge's relaxation energy is its energy at the other's structure above its own minimum. Its phonon energy is from the cell's curvature along Q about that minimum, and its Huang–Rhys factor counts the phonons in its relaxation. A barrier on the curves is the least classical energy at which the two states meet, with the carrier at its band's edge. Tunnelling or a crossing off the line can make a real activation energy far lower, and a repulsive centre's field adds to it. Marcus's is (released − λ)²/4λ, for the mean relaxation energy λ, where the two are within twofold. A capture is inverted if it releases more than the final charge's relaxation energy. Light's energies are vertical ones, between the level and that band's edge. They're given where they lie in the gap and both charges keep the carrier on the defect, and don't show that it glows. A width is at half height, for a Gaussian. It takes one vibration along the line for all those in the cell, and so is narrower than they would give wherever soft and stiff ones both take part. A cross-section is for direct capture by many phonons alone, into one final structure, and is the coefficient over √(3kT/m), with the density-of-states mass. It leaves out capture through excited or hydrogen-like states, other vibrations, Auger capture and light, so a real one can be far larger. The carrier is taken to be in its band, though many oxides trap holes by themselves. A host's atom between the sites, with an empty site beside it, has sometimes just swung aside by about 1 Å, with its bonds whole. A small v is a vacancy.", "band_gap_eV": {"HSE06": 2.23, "DD-r²SCAN": 2.6, "HISS": 2.75, "r²SCAN": 1.72}, "level_above_valence_band_eV": {"HSE06": 1.43, "DD-r²SCAN": 1.65, "HISS": 1.91, "r²SCAN": 0.97}, "distance_between_the_minima_u½Å": {"HSE06": 0.29, "DD-r²SCAN": 0.31, "HISS": 0.3, "r²SCAN": 0.3}, "longest_move_of_an_atom_Å": {"HSE06": 0.02, "DD-r²SCAN": 0.02, "HISS": 0.02, "r²SCAN": 0.02}, "part_of_each_relaxation_energy_from_ions_beyond_the_cell_eV": 0.08, "states": [{"charge": 3, "net_spin_μB": 0, "structure_in_HSE06": "One Cl lies on a 4-fold site of C, with 4 Si at 2.29 Å.", "relaxation_energy_eV": {"HSE06": 0.13, "DD-r²SCAN": 0.14, "HISS": 0.14, "r²SCAN": 0.13}, "phonon_energy_meV": {"HSE06": 71, "DD-r²SCAN": 72, "HISS": 73, "r²SCAN": 70}, "Huang_Rhys_factor": {"HSE06": 1.4, "DD-r²SCAN": 1.5, "HISS": 1.5, "r²SCAN": 1.4}}, {"charge": 2, "net_spin_μB": 1, "structure_in_HSE06": "One Cl lies on a 4-fold site of C, with 4 Si at 2.31 Å.", "relaxation_energy_eV": {"HSE06": 0.13, "DD-r²SCAN": 0.14, "HISS": 0.13, "r²SCAN": 0.13}, "phonon_energy_meV": {"HSE06": 69, "DD-r²SCAN": 69, "HISS": 71, "r²SCAN": 68}, "Huang_Rhys_factor": {"HSE06": 1.4, "DD-r²SCAN": 1.5, "HISS": 1.4, "r²SCAN": 1.4}}], "electron_capture": {"reaction": "Cl_C(+3) + e⁻ → Cl_C(+2)", "centre": "attractive", "energy_released_eV": {"HSE06": 0.79, "DD-r²SCAN": 0.95, "HISS": 0.84, "r²SCAN": 0.75}, "barrier_rests_on_an_extended_curve_in": "HSE06 and r²SCAN", "Marcus's_barrier_eV": {"HSE06": 0.84, "DD-r²SCAN": 1.2, "HISS": 0.91, "r²SCAN": 0.72}, "emitted_light_eV": {"HSE06": 0.66, "DD-r²SCAN": 0.81, "HISS": 0.71, "r²SCAN": 0.62}, "its_width_at_0_K_eV": {"HSE06": 0.27, "DD-r²SCAN": 0.27, "HISS": 0.27, "r²SCAN": 0.27}, "absorbed_light_that_frees_the_carrier_eV": {"HSE06": 0.93, "DD-r²SCAN": 1.09, "HISS": 0.98, "r²SCAN": 0.88}, "no_cross_section": "No usable electron–phonon coupling was obtained."}, "hole_capture": {"reaction": "Cl_C(+2) + h⁺ → Cl_C(+3)", "centre": "repulsive", "energy_released_eV": {"HSE06": 1.43, "DD-r²SCAN": 1.65, "HISS": 1.91, "r²SCAN": 0.97}, "barrier_on_the_curves_eV": {"HSE06": "over 2.5", "DD-r²SCAN": "over 2.5", "HISS": "over 2.5"}, "Marcus's_barrier_eV": {"HSE06": "over 2.5", "DD-r²SCAN": "over 2.5", "HISS": "over 2.5", "r²SCAN": 1.33}, "emitted_light_eV": {"HSE06": 1.3, "DD-r²SCAN": 1.51, "HISS": 1.77, "r²SCAN": 0.84}, "its_width_at_0_K_eV": {"HSE06": 0.27, "DD-r²SCAN": 0.28, "HISS": 0.28, "r²SCAN": 0.28}, "absorbed_light_that_frees_the_carrier_eV": {"HSE06": 1.56, "DD-r²SCAN": 1.79, "HISS": 2.05, "r²SCAN": 1.1}, "doubts_on_the_cross_section": "In HSE06 the capture releases over three times its relaxation energy, where one vibration gives far too little, and other routes usually take over. The coupling along the line is very weak, as it is where symmetry forbids it, so other vibrations, or a band just past the edge, may carry the capture. A point charge overstates the repulsion of so heavy or weakly screened a carrier.", "direct_multiphonon_cross_section_at_300_K_cm²": {"HSE06": "under 1e-24", "DD-r²SCAN": "under 1e-24", "HISS": "under 1e-24", "r²SCAN": "under 1e-24"}, "in_HSE06": {"coupling_eV_per_u½Å": 0.0002, "coupling_taken_at": "Cl_C(+2)", "Sommerfeld_factor_at_300_K": 9.7e-05}}, "agreement_between_methods": {"the_level_lies": {"in the gap's upper half": "HSE06, DD-r²SCAN, HISS and r²SCAN"}, "the_lower_barrier_on_the_curves_is": {"the electron's": "HSE06, DD-r²SCAN, HISS and r²SCAN"}, "the_electron's_capture_is": {"inverted": "HSE06, DD-r²SCAN, HISS and r²SCAN"}, "the_hole's_capture_is": {"inverted": "HSE06, DD-r²SCAN, HISS and r²SCAN"}, "range_of_λ_among_the_hybrids_as_percent_of_its_mean": 6}, "atoms_in_HSE06": {"orbital_that_takes_the_carrier": "By Löwdin's projections at x = 0.5 and one k-point, which can make like atoms differ, it has 7% on Si2 (mostly p), 7% on Si4 (mostly p), 7% on Si1 (mostly p) and 6% on Si3 (mostly p), and 16% on the half of the atoms that is furthest from the defect.", "bonds_and_near_distances_that_change_most_Å_from_+3_to_+2": ["Si2–Cl1 2.289 → 2.308", "Si1–Cl1 2.289 → 2.308", "Si4–Cl1 2.290 → 2.308", "Si3–Cl1 2.289 → 2.308", "Si5–C2 1.923 → 1.915", "C1–Si6 1.923 → 1.915"], "columns": "atom | place at x = 0, in Å from the defect's middle | move to x = 1, in Å | moments at x = 0 and 1, in μB | Bader charges likewise", "nearest_atoms": ["Cl1 | 0.00 0.00 0.00 | 0.00 0.00 0.00 | 0.00 0.02 | -0.93 -0.91", "Si1 | 1.32 -1.32 1.32 | 0.01 -0.01 0.01 | 0.00 0.05 | 2.83 2.79", "Si2 | 1.32 1.32 -1.32 | 0.01 0.01 -0.01 | 0.00 0.05 | 2.83 2.79", "Si3 | -1.32 1.32 1.32 | -0.01 0.01 0.01 | 0.00 0.05 | 2.83 2.79", "Si4 | -1.32 -1.32 -1.32 | -0.01 -0.01 -0.01 | 0.00 0.05 | 2.83 2.79", "C1 | -2.20 -2.20 0.01 | 0.00 0.00 0.00 | 0.00 0.01 | -2.85 -2.87", "C2 | -2.20 -0.01 2.20 | 0.00 0.00 0.00 | 0.00 0.01 | -2.85 -2.87", "Si5 | -3.31 1.10 3.31 | 0.01 0.00 -0.01 | 0.00 0.01 | 2.85 2.85", "Si6 | -3.31 -3.31 -1.10 | 0.01 0.01 0.00 | 0.00 0.01 | 2.85 2.85"]}, "curves_in_HSE06": {"columns": "x | Q in u½Å | the cell's energy in eV above its own minimum, of Cl_C(+3) | of Cl_C(+2). Brackets mark a point that the curve leaves out, as one charge's electrons are changing their state there or before it, and a dash one that wasn't obtained.", "points": ["-7.03 | -2.05 | 2.602 | (3.056)", "-5.17 | -1.51 | 1.401 | (1.857)", "-3.39 | -0.99 | 0.601 | (0.941)", "-1.64 | -0.48 | 0.141 | 0.341", "0.00 | 0.00 | 0.000 | 0.049", "0.50 | 0.15 | 0.013 | 0.012", "1.00 | 0.29 | 0.052 | 0.000", "2.69 | 0.79 | 0.372 | 0.140", "4.50 | 1.31 | 1.037 | 0.600", "6.34 | 1.85 | 2.053 | 1.400", "8.27 | 2.42 | 3.481 | 2.600"]}, "host_crystal": {"primitive_cell_Å": ["2.1783 -2.1783 0.0000", "-2.1783 0.0000 -2.1783", "2.1783 2.1783 0.0000"], "supercell_matrix": [[-3, 0, 3], [-3, 0, -3], [-3, -6, -3]], "nearest_image_Å": 13.1, "means_over_directions_in_r²SCAN": {"optical_permittivity": 6.55, "static_permittivity": 9.86, "mean_longitudinal_optical_phonon_meV": 121}, "masses_of_one_band_and_valley_in_HSE06": {"electron": {"density_of_states": 0.32, "harmonic_mean": 0.28}, "hole": {"density_of_states": 1.7, "harmonic_mean": 0.46}}}, "run_times": ["HSE06 relaxation and search for lower electronic states in our DFT code, 3 runs (216 atoms): 25 to 33 s each on one H100.", "HSE06 in our DFT code: both charges' relaxations, the points of both curves, and the searches for lower electronic states (216 atoms): 209 s on one H100.", "HSE06 relaxation of the perfect supercell, and band edges in the primitive cell, in our DFT code (216 atoms): 14 s on one H200.", "HSE06 electron–phonon couplings with the band edges in our DFT code (216 atoms): 144 s on one H100.", "DD-r²SCAN in our DFT code: both charges' relaxations, the points of both curves, and the searches for lower electronic states (216 atoms): 265 s on one H100.", "DD-r²SCAN relaxation of the perfect supercell, and band edges in the primitive cell, in our DFT code (216 atoms): 19 s on one H200.", "HISS in our DFT code: both charges' relaxations, the points of both curves, and the searches for lower electronic states (216 atoms): 253 s on one H100.", "HISS relaxation of the perfect supercell, and band edges in the primitive cell, in our DFT code (216 atoms): 27 s on one H200.", "r²SCAN in our DFT code: both charges' relaxations, the points of both curves, and the searches for lower electronic states (216 atoms): 1,140 s on 32 vCPUs (AMD EPYC 9755).", "r²SCAN relaxation of the perfect supercell, and band edges in the primitive cell, in our DFT code (216 atoms): 22 s on 32 vCPUs (AMD EPYC)."]}